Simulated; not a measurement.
{"conductor": "HfN (rock salt)", "space_group": "Fm-3m (225)", "shape": "a free-standing (111) film with both faces ending in Hf", "atoms_in_the_bare_cut's_repeat": "Hf12N11", "nominal_thickness_nm_at_r²SCAN's_lattice": 2.99, "series": ["The (111) films of HfN (rock salt) with both faces ending in Hf", "Conductors' bare films of about 3 nm in thickness"], "about": "The ballistic conductance counts the channels that are open along the current, with the atoms at rest. It's the most that this perfect periodic structure could pass, with ideal contacts, and isn't a resistivity: a real line conducts far less once it's longer than a mean free path, and roughness can scatter its surface's states most.", "method": "Plane-wave PAW DFT in VASP, in r²SCAN, PBEsol, RPBE and PBEsol+SOC, at 450 eV, with the datasets N and Hf_pv, about 15 Å of vacuum and no dipole correction. The structure is r²SCAN's, and in PBEsol and RPBE it's scaled evenly to that method's own bulk volume, without being relaxed again. PBEsol+SOC adds spin–orbit coupling to PBEsol's converged potential, without further self-consistency. The self-consistent run, which gives the work function, has a Gaussian smearing of 0.06 eV, and k-points that span 60 Å or more. In its fixed potential we took the bands and their slopes at 91 k-points in r²SCAN. Our own script then continued each level linearly across its cell of that mesh, found the chemical potential at 300 K, and averaged the number of open channels over the electrons' energies. The bulk's values are calculated likewise, along the same direction. The nominal thickness is that of a layer that holds the conductor's atoms at the bulk's mean volume for an atom. The excess energy is at 0 K, over as much of the bulk crystal as its atoms make, with the rest as Hf metal. That is a lower bound, as the conductor may form a richer compound before it can stand beside that element. 1 fΩ m² is 10⁻¹⁵ Ω m², and one quantum is 77.5 µS.", "structure_found_by": "It's a flat cut through the crystal. It keeps r²SCAN's bulk lattice along its plane, in the shortest repeat. PBEsol relaxed all its atoms, both as cut and from a shaken start with no symmetry. The shaken one ended no lower, to within 8 meV, so r²SCAN then relaxed the other. Longer repeats and other packings weren't searched, so it needn't be the lowest form, and a real film might reconstruct or break up. r²SCAN's relaxation has 0.1 eV of smearing, and k-points that span 40 Å or more. With those it also tried a start with parallel moments and one with mixed signs. Moments lowered it, but were all under 0.1 μB once it had relaxed again. r²SCAN's final run at that structure had no spin and a conductance along [10-1] of 0.706 per fΩ m². Another start ended 57 meV lower, with a largest moment of 0.32 μB and a conductance along [10-1] of 0.638 per fΩ m². We then relaxed it once more, from that other start, with the final run's settings, and with each stage taking the last one's density. It then lay 59 meV below the first of those two states. The results are all at this last structure, where the other methods start from its moments, and take a start from larger ones only if it ends over 3 meV lower. Another magnetic order may be lower still.", "tests": "Our sums gave free electrons' exact conductance within 1% in one, two and three dimensions, but they can miscount at a node or a small gap, usually upwards, unless the mesh there is very fine. Several metals' bulk conductances are within about 1% of those that a second code, our DFT code, gave by another method, and CoSi's and CuAl2's within 3%. A finer mesh moved most tested bulks' by at most about 1%. In seven films, of Cu, Ru, Mo, NiAl, MoP, CoSi and NbAs, a cutoff of 600 eV, 5 Å more vacuum, denser k-points or a finer mesh for the bands moved r²SCAN's conductance by at most 1.1%, its excess energy by 0.4% and its work function by 0.03 eV (0.7%). ", "lab_check": "The conductance hasn't been checked against measurements. The work functions missed our check, on 24 clean faces of ten elements, in films of 1.5 nm or more, against Derry, Kern and Worth's recommended values (as arXiv:1902.07811 quotes them). On average r²SCAN's were 0.28 eV (5.9%) off, PBEsol's 0.20 eV (4.2%) and RPBE's 0.41 eV (8.7%), mostly too low, where our mark was 5%. Their changes between faces were 38 to 43% off, against a mark of 35%, though about 89% had the right sign.", "doubts": ["Some of these results are doubtful; see the notes after them."], "results": {"r²SCAN": {"ballistic_conductance_along": {"[10-1]": {"in_quanta_of_2e2_over_h_per_nm_of_width": 24.8, "per_area_of_the_cross_section_per_fOhm_m2": 0.643, "the_bulk's_per_fOhm_m2": 1.15, "over_the_bulk's": 0.557, "quanta_with_the_chemical_potential_shifted_by_eV": {"-0.2": 22.6, "-0.1": 23.0, "+0.1": 24.5, "+0.2": 26.2}, "percent_in_the_up_spin": 47, "conductivity_over_the_bulk's_if_all_states_had_one_lifetime": 0.336}, "[1-21]": {"in_quanta_of_2e2_over_h_per_nm_of_width": 24.8, "per_area_of_the_cross_section_per_fOhm_m2": 0.642, "the_bulk's_per_fOhm_m2": 1.16, "over_the_bulk's": 0.554, "quanta_with_the_chemical_potential_shifted_by_eV": {"-0.2": 22.3, "-0.1": 22.9, "+0.1": 24.5, "+0.2": 26.0}, "percent_in_the_up_spin": 47, "conductivity_over_the_bulk's_if_all_states_had_one_lifetime": 0.336}}, "density_of_states_at_the_chemical_potential_per_eV_and_atom_of_the_conductor": 0.335, "the_bulk's_density_of_states": 0.293, "work_function_eV": 4.54, "excess_energy_eV_per_atom": 0.095, "excess_energy_per_nominal_surface_J_m2": 2.0, "moments_in_the_atoms'_spheres_muB": {"least": -0.03, "most": 0.32, "sum": 0.6}}, "PBEsol": {"lengths_scaled_by": 0.9955, "ballistic_conductance_along": {"[10-1]": {"in_quanta_of_2e2_over_h_per_nm_of_width": 29.0, "per_area_of_the_cross_section_per_fOhm_m2": 0.755, "the_bulk's_per_fOhm_m2": 1.17, "over_the_bulk's": 0.645, "quanta_with_the_chemical_potential_shifted_by_eV": {"-0.2": 25.6, "-0.1": 26.5, "+0.1": 27.6, "+0.2": 28.0}, "conductivity_over_the_bulk's_if_all_states_had_one_lifetime": 0.354}, "[1-21]": {"in_quanta_of_2e2_over_h_per_nm_of_width": 29.2, "per_area_of_the_cross_section_per_fOhm_m2": 0.759, "the_bulk's_per_fOhm_m2": 1.17, "over_the_bulk's": 0.647, "quanta_with_the_chemical_potential_shifted_by_eV": {"-0.2": 25.9, "-0.1": 26.8, "+0.1": 27.8, "+0.2": 27.8}, "conductivity_over_the_bulk's_if_all_states_had_one_lifetime": 0.354}}, "density_of_states_at_the_chemical_potential_per_eV_and_atom_of_the_conductor": 0.428, "the_bulk's_density_of_states": 0.297, "work_function_eV": 4.58, "excess_energy_eV_per_atom": 0.1, "excess_energy_per_nominal_surface_J_m2": 2.1, "moments_in_the_atoms'_spheres_muB": "none"}, "RPBE": {"lengths_scaled_by": 1.0108, "ballistic_conductance_along": {"[10-1]": {"in_quanta_of_2e2_over_h_per_nm_of_width": 25.2, "per_area_of_the_cross_section_per_fOhm_m2": 0.645, "the_bulk's_per_fOhm_m2": 1.13, "over_the_bulk's": 0.57, "quanta_with_the_chemical_potential_shifted_by_eV": {"-0.2": 26.3, "-0.1": 25.6, "+0.1": 25.1, "+0.2": 26.7}, "percent_in_the_up_spin": 46, "conductivity_over_the_bulk's_if_all_states_had_one_lifetime": 0.347}, "[1-21]": {"in_quanta_of_2e2_over_h_per_nm_of_width": 25.1, "per_area_of_the_cross_section_per_fOhm_m2": 0.643, "the_bulk's_per_fOhm_m2": 1.13, "over_the_bulk's": 0.567, "quanta_with_the_chemical_potential_shifted_by_eV": {"-0.2": 26.4, "-0.1": 25.8, "+0.1": 24.9, "+0.2": 26.5}, "percent_in_the_up_spin": 46, "conductivity_over_the_bulk's_if_all_states_had_one_lifetime": 0.347}}, "density_of_states_at_the_chemical_potential_per_eV_and_atom_of_the_conductor": 0.384, "the_bulk's_density_of_states": 0.315, "work_function_eV": 4.36, "excess_energy_eV_per_atom": 0.086, "excess_energy_per_nominal_surface_J_m2": 1.77, "moments_in_the_atoms'_spheres_muB": {"least": -0.02, "most": 0.29, "sum": 0.56}, "another_state_of_the_spins": {"from": "the relaxation's own state, so the values above are from larger starting moments", "the_cell's_energy_over_the_state_above_eV": 0.008, "moments_muB": {"least": -0.01, "most": 0.11, "sum": 0.2}, "conductance_per_area_per_fOhm_m2": {"[10-1]": 0.695, "[1-21]": 0.701}}}, "PBEsol+SOC": {"lengths_scaled_by": 0.9955, "ballistic_conductance_along": {"[10-1]": {"in_quanta_of_2e2_over_h_per_nm_of_width": 26.7, "per_area_of_the_cross_section_per_fOhm_m2": 0.695, "the_bulk's_per_fOhm_m2": 1.15, "over_the_bulk's": 0.606, "quanta_with_the_chemical_potential_shifted_by_eV": {"-0.2": 24.1, "-0.1": 24.9, "+0.1": 26.1, "+0.2": 26.9}, "conductivity_over_the_bulk's_if_all_states_had_one_lifetime": 0.324}, "[1-21]": {"in_quanta_of_2e2_over_h_per_nm_of_width": 26.9, "per_area_of_the_cross_section_per_fOhm_m2": 0.7, "the_bulk's_per_fOhm_m2": 1.15, "over_the_bulk's": 0.607, "quanta_with_the_chemical_potential_shifted_by_eV": {"-0.2": 24.3, "-0.1": 25.2, "+0.1": 26.2, "+0.2": 26.6}, "conductivity_over_the_bulk's_if_all_states_had_one_lifetime": 0.324}}, "density_of_states_at_the_chemical_potential_per_eV_and_atom_of_the_conductor": 0.423, "the_bulk's_density_of_states": 0.295}}, "agreement_on_the_conductance_per_area": {"[10-1]": {"range_across_methods_as_percent_of_their_mean": 16, "it_is": "below the bulk's in every method"}, "[1-21]": {"range_across_methods_as_percent_of_their_mean": 17, "it_is": "below the bulk's in every method"}}, "inside_the_film": {"about": "In r²SCAN. The shares of the conductance along [10-1] weigh each state by its projections on the atoms' spheres, which favour d orbitals.", "layers": 23, "spacings_of_the_top_layers_in_the_bulk_and_here_A": [[1.301, 1.306], [1.301, 1.229], [1.301, 1.342]], "percent_of_the_conductance_by_layer_from_the_top": [["Hf", 8.9], ["N", 1.0], ["Hf", 3.0], ["N", 1.3], ["Hf", 8.0], ["N", 1.6], ["Hf", 6.8], ["N", 1.8], ["Hf", 7.8], ["N", 1.7], ["Hf", 7.4], ["N", 1.7], ["Hf", 7.4], ["N", 1.7], ["Hf", 7.8], ["N", 1.8], ["Hf", 6.8], ["N", 1.6], ["Hf", 8.0], ["N", 1.3], ["Hf", 3.0], ["N", 1.0], ["Hf", 8.9]], "surface_states": {"about": "States with over three quarters of their weight within 5 Å of the outermost atoms. We haven't tested which of them are topological.", "percent_of_the_conductance": 6, "percent_of_the_atoms_that_lie_there": 35}}, "structure_in_r²SCAN": {"repeat_A": [[3.1866, 0.0, 0.0], [1.5933, 2.7597, 0.0]], "currents'_directions": {"[10-1]": [1.0, 0.0, 0.0], "[1-21]": [0.0, -1.0, 0.0]}, "atoms_A": [["Hf", 3.187, 1.84, 7.487], ["N", 0.0, 0.0, 8.793], ["Hf", 1.593, 0.92, 10.022], ["N", 3.187, 1.84, 11.364], ["Hf", 0.0, 0.0, 12.703], ["N", 1.593, 0.92, 13.972], ["Hf", 3.187, 1.84, 15.263], ["N", 0.0, 0.0, 16.588], ["Hf", 1.593, 0.92, 17.898], ["N", 3.187, 1.84, 19.192], ["Hf", 0.0, 0.0, 20.488], ["N", 1.593, 0.92, 21.8], ["Hf", 3.187, 1.84, 23.112], ["N", 0.0, 0.0, 24.408], ["Hf", 1.593, 0.92, 25.702], ["N", 3.187, 1.84, 27.012], ["Hf", 0.0, 0.0, 28.337], ["N", 1.593, 0.92, 29.628], ["Hf", 3.187, 1.84, 30.897], ["N", 0.0, 0.0, 32.236], ["Hf", 1.593, 0.92, 33.578], ["N", 3.187, 1.84, 34.807], ["Hf", 0.0, 0.0, 36.113]], "their_moments_muB": [0.32, 0.0, -0.03, 0.0, 0.01, 0.0, 0.0, 0.0, 0.0, 0.0, 0.0, 0.0, 0.0, 0.0, 0.0, 0.0, 0.0, 0.0, 0.01, 0.0, -0.03, 0.0, 0.32]}, "notes_on_the_results": {"doubts": ["It has moments in r²SCAN, unlike the bulk in these runs. r²SCAN tends to overestimate a metal's moments, so they may be too large or spurious.", "The methods differ by over half on the largest moment, which is part of their spread.", "In r²SCAN two starts ended in different states of the spins, and this is the lowest that we found.", "In RPBE two starts ended in different states of the spins. "]}, "run_times": ["r²SCAN relaxation of a bulk crystal, in VASP, 4 runs (2 atoms): 24 to 68 s each on 16 vCPUs (AMD EPYC, Intel Xeon).", "r²SCAN bands of a bulk crystal, in VASP (2 atoms): 215 s on 16 vCPUs (AMD EPYC).", "PBEsol relaxation of a bulk crystal, in VASP, 4 runs (2 atoms): 10 to 24 s each on 16 vCPUs (AMD EPYC, Intel Xeon).", "PBEsol bands of a bulk crystal, in VASP (2 atoms): 119 s on 16 vCPUs (AMD EPYC).", "RPBE relaxation of a bulk crystal, in VASP, 4 runs (2 atoms): 7 to 20 s each on 16 vCPUs (AMD EPYC).", "RPBE bands of a bulk crystal, in VASP (2 atoms): 96 s on 16 vCPUs (Intel Xeon).", "PBEsol bands with spin–orbit coupling of a bulk crystal, in VASP (2 atoms): 427 s on 16 vCPUs (Intel Xeon).", "PBEsol relaxation of a film, in VASP, 2 runs (23 atoms): 993 to 3,889 s each on 16 vCPUs (AMD EPYC).", "r²SCAN relaxation of a film, in VASP, 2 runs (23 atoms): 3,438 to 4,588 s each on 16 vCPUs (AMD EPYC, Intel Xeon).", "r²SCAN single point of a film, in VASP, 4 runs (23 atoms): 3,669 to 9,444 s each on 16 vCPUs (AMD EPYC, Intel Xeon).", "r²SCAN bands of a film, in VASP, 2 runs (23 atoms): 3,124 to 15,248 s each on 16 vCPUs (AMD EPYC, Intel Xeon).", "r²SCAN single point of a bulk crystal, in VASP, 2 runs (2 atoms): 58 to 69 s each on 16 vCPUs (AMD EPYC).", "PBEsol bands of a film, in VASP, 2 runs (23 atoms): 1,134 to 3,022 s each on 16 vCPUs (AMD EPYC).", "PBEsol single point of a bulk crystal, in VASP, 2 runs (2 atoms): 34 to 43 s each on 16 vCPUs (AMD EPYC).", "RPBE bands of a film, in VASP, 3 runs (23 atoms): 816 to 13,382 s each on 16 vCPUs (AMD EPYC).", "RPBE single point of a bulk crystal, in VASP, 2 runs (2 atoms): 26 to 43 s each on 16 vCPUs (Intel Xeon).", "PBEsol bands with spin–orbit coupling of a film, in VASP, 2 runs (23 atoms): 3,058 to 3,645 s each on 16 vCPUs (AMD EPYC).", "r²SCAN relaxation and then bands of a film, in VASP (23 atoms): 24,030 s on 16 vCPUs (AMD EPYC).", "PBEsol single point of a film, in VASP (23 atoms): 1,664 s on 16 vCPUs (AMD EPYC).", "RPBE single point of a film, in VASP (23 atoms): 1,258 s on 16 vCPUs (AMD EPYC)."]}